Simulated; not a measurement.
{"title": "Co-reactant's ligand exchange, on α-cristobalite SiO₂(101) with 4.9 single silanols per nm²: first BCl₃ binds at O–H and loses Cl as HCl; and in this step N₂H₄ replaces the grafted group's Cl with NHNH₂, releasing HCl", "sort": "co-reactant's ligand exchange", "process": "Steps of this sort occur in a co-reactant's half-cycle of atomic layer deposition. These molecules and this surface are one of many combinations that were calculated for comparison, and need not be a working process.", "equation": "O–BCl₂* + N₂H₄ → O–BCl(NHNH₂)* + HCl", "notation": "A star marks what is bound to the surface. The atoms before a grafted atom count the surface's hydrogens that its ligands have taken, and it may be bonded to more.", "surface": "α-cristobalite SiO₂(101) with 4.9 single silanols per nm², carrying the product of O–H* + BCl₃ → O–BCl₂* + HCl. Its B atom is bonded to one O of the face's own", "molecules": ["BCl₃, boron trichloride", "N₂H₄, hydrazine", "HCl, hydrogen chloride"], "series": [{"series": "on several surfaces: first BCl₃ binds at X–H and loses Cl as HCl; and in this step N₂H₄ replaces the grafted group's Cl with NHNH₂, releasing HCl", "what_changes": "the surface", "here": "α-cristobalite SiO₂(101) with 4.9 single silanols per nm²"}, {"series": "on α-cristobalite SiO₂(101) with 4.9 single silanols per nm²: first MCl₃ binds at O–H and loses Cl as HCl; and in this step N₂H₄ replaces the grafted group's Cl with NHNH₂, releasing HCl", "what_changes": "the central atom M", "here": "B"}, {"series": "on α-cristobalite SiO₂(101) with 4.9 single silanols per nm²: first BCl₃ binds at O–H and loses Cl as HCl; and in this step HY replaces the grafted group's Cl with Y, releasing HCl", "what_changes": "the molecule HY", "here": "N₂H₄"}], "method": {"slab": "The slab was cut from the bulk crystal, with two sheets of tetrahedra. Its lowest layers are held at the bulk's places, and their cut bonds are capped with H. Its top was annealed with the learned potential PET-MAD-S 1.6, and r²SCAN+rVV10 then chose among several forms. The cell has r²SCAN+rVV10's own lattice constants. For this record DFT relaxed all but the 40 held atoms of the slab's 114 (BSi₃₂H₁₅O₆₄Cl₂), in a periodic cell of 12.86 by 12.86 Å at 99° (1.63 nm²) that is 25 Å high. Any DFT that went into making the slab beforehand, as for its lattice constants, was done in our DFT code, another plane-wave PAW code.", "dft": "Plane-wave PAW DFT in VASP 6.6.1, with a cutoff of 500 eV, the Γ point alone, Gaussian smearing of 0.01 eV and a dipole correction. Each gas is one molecule in a box, at the same cutoff. The PAW datasets are VASP's B_GW, Cl_h, H_GW, N_GW_new, O_GW_new and Si, whose projectors are applied in real space on slabs. Structures were converged on r²SCAN+rVV10's own forces, to 0.03 eV/Å unless a doubt says otherwise, by our optimiser, in which a learned potential only chooses the next point. Each energy is then a single point from a fresh start, with its total moment held at a whole number. Where a closed shell on a slab had orbitals that polarise easily, or a narrow gap, a start with opposed moments was tried too, and a triplet if that won, if the gap was narrow or, in r²SCAN+rVV10, if one atom had filled and empty levels close together. A molecule with a small gap was tried at other total moments. Other methods began from r²SCAN+rVV10's moments, and on a slab kept an open shell's total. The lowest state is given, and that search can miss a lower one. The values in HSE06-D3(BJ), rev-vdW-DF2 and RPBE are such single points on r²SCAN+rVV10's structures, and not those methods' own minima or saddles. RPBE has no dispersion term, so can put a state that dispersion binds, as it does a large adsorbed molecule, far too high. Short launches in RPBE start each run, seed its spins, and print the charges of r²SCAN+rVV10's orbitals, which they then hold still. Their energies and forces, of which VASP can warn, aren't used.", "search": "Paths were searched with the potential PET-MAD (PET-MAD-S 1.6, learned from r²SCAN without spin), with D3(BJ) added. From 6 choices of reacting atoms it relaxed 213 poses with the bonds half made, tried to climb from 32 of them to saddles, and drove the bonds from 20 other starts, and found 33 paths, repeats included. The choices were of these sorts: at the grafted B, with the molecule's hydrogen going straight to the Cl; at the grafted B, with the molecule's proton passed on by an OH bonded to one Si. A second learned potential made 166 further searches for saddles and relaxed 200 poses of the adsorbed gas. 8 of the lowest paths were then tried in DFT. The record gives one that runs downhill from the gas if there is one, and otherwise the lowest, preferring those without side reactions. Each saddle has a negative curvature in DFT, and was followed down on both sides. A lower path, or another reaction altogether, may exist. Any barrier between the gas and the path's start wasn't searched for in DFT.", "clusters": "A value “on a cluster” is the slab's in HSE06-D3(BJ), plus the named method's less HSE06-D3(BJ)'s on H5BCl2N2O, which is cut from each structure around the reacting atoms, with H on its 1 cut bonds. A gas is its own cluster. Those runs are PySCF's, all-electron and scalar-relativistic (X2C), with density fitting and no counterpoise correction. The functionals are in x2c-TZVPPall with added diffuse functions, and the VV10 and rVV10 terms are evaluated on densities that were converged without them. CCSD(T) is on restricted Hartree–Fock orbitals in x2c-TZVPPall, with a frozen core, and without the empty natural orbitals that MP2 and HSE06 hardly fill. MP2 adds those orbitals and the step to x2c-QZVPPall with diffuse functions, without extrapolating. Whatever the cluster leaves out, such as most of a molecule's binding by dispersion, stays the hybrid's. As a test of the cut, the change from r²SCAN+rVV10 to HSE06-D3(BJ) in the reaction energy differs by 0.05 eV between cluster and slab, or 15% of that value. In six other cases, ωB97M-V's values on a cluster lay a mean 0.07 eV (6%) from its values on the whole slab in our DFT code, mostly binding more, and 0.19 eV (25%) for one adsorption.", "zero_point_terms": "They are harmonic, from the vibrations of 10 atoms at and around the reacting bonds, with all the others held. Each is for r²SCAN+rVV10's own states, and needn't suit a method whose value is between others. DFT's are from central differences of 0.03 Å, which soften the turning of an X–H, so that a free H₂'s or HF's reads up to about 200i cm⁻¹. "}, "known_errors": ["This sort of step missed our check against measurements. Against 4 measured apparent activation energies, of silanes with silica's OH and of water with Al–CH₃, with zero-point terms added, r²SCAN+rVV10 was off by 0.27 eV on average (31% of their mean size), and too low in 2. On the same structures the error was 0.26 eV (30%) in HSE06-D3(BJ), 0.28 eV (33%) in rev-vdW-DF2, 0.48 eV (56%) in RPBE. Of 5 differences over 0.3 eV between those cases, r²SCAN+rVV10 had the right sign in 3, and was off by 0.45 eV (55%) on average. One reference was measured in supercritical CO₂, and one is our slope through two measured rates. No barrier of a metal precursor, or on a nitride, was checked. As a rough test of energies, one molecule's ligand exchanges in r²SCAN+rVV10 released this share of a whole cycle's measured heat, which includes the film's condensation: 72% for Al₂O₃. These checks, and any counts of repeated searches, are from calculations in our DFT code, another code. On our DFT code's structures for 81 cases, VASP's barriers and energies differed from that code's by a mean 0.016 eV in r²SCAN+rVV10 (1.4% of their mean size), by 0.009 eV or less in HSE06-D3(BJ) and RPBE (under 1%), and by 0.031 eV in rev-vdW-DF2 (3%). In the 38 quickest of 64 cases that were repeated whole, r²SCAN+rVV10's values differed by a median 0.013 eV (1%). But three of those searches ended with another path or site, and had values up to fourfold, or 1.5 eV, apart.", "In 97 random steps of this kind, searched with one potential, a second search with twice the tries found a path more than 0.1 eV lower, or one with no barrier, in 16, where barriers averaged 0.9 eV. Three slower ones hadn't ended, and neither search can find a mechanism that wasn't among its routes.", "In our DFT code, a finer k-mesh moved barriers and reaction energies by under 0.01 eV on average (under 1%), and by 0.17 eV at most.", "Energies are electronic ones, extrapolated to no smearing, with no zero-point, thermal or entropy terms and no spin–orbit coupling. They hold for this slab and coverage, and the slab's size wasn't varied for this case."], "reacting_bonds": {"site_and_mechanism": "at the grafted B, with the molecule's hydrogen going straight to the Cl", "bonds_to_form": ["H117–Cl113", "B112–N115"], "bonds_to_break": ["N115–H117"], "bonds_free_to_break_or_stay": ["B112–Cl113"]}, "outcome": "One saddle was found on the path. After that the atoms had to be dragged into the product's bonding, and fell out of it when they were let go, so the path's end is no minimum. The path's largest rise is from the adsorbed complex to the products apart.", "values": [{"quantity": "barrier, for a part of the step", "definition": "The energy of the saddle less that of the adsorbed complex. The path itself starts 0.23 eV above the latter, and no barrier between those two was calculated.", "eV": {"r²SCAN+rVV10": 0.89, "CCSD(T) on a cluster": 1.01, "HSE06-D3(BJ)": 0.95, "rev-vdW-DF2": 0.9, "RPBE": 0.79, "ωB97M-V on a cluster": 0.96}, "agreement": "The slab's 3 methods with dispersion span 0.06 eV, or 7% of r²SCAN+rVV10's value.", "zero_point_term_to_add_eV": {"r²SCAN+rVV10": -0.06}}, {"quantity": "saddle's energy from the gas, for a part of the step", "definition": "The energy of the saddle less that of the reactants apart. It's negative where the saddle lies below the gas's level.", "eV": {"r²SCAN+rVV10": -0.88, "CCSD(T) on a cluster": -0.73, "HSE06-D3(BJ)": -0.81, "rev-vdW-DF2": -0.78, "RPBE": -0.24, "ωB97M-V on a cluster": -0.78}, "agreement": "The slab's 3 methods with dispersion agree on the sign, and span 0.10 eV, or 11% of r²SCAN+rVV10's value. RPBE, without dispersion, has the same sign as r²SCAN+rVV10.", "zero_point_term_to_add_eV": {"r²SCAN+rVV10": 0.08}}, {"quantity": "largest rise", "definition": "Each method's own largest rise from one state to a later one, between the reactants and the products, among the states that it calculated. In r²SCAN+rVV10 it's from the adsorbed complex to the products apart.", "eV": {"r²SCAN+rVV10": 1.43, "CCSD(T) on a cluster": 1.34, "HSE06-D3(BJ)": 1.37, "rev-vdW-DF2": 1.36, "RPBE": 0.79, "ωB97M-V on a cluster": 1.34}, "agreement": "The slab's 3 methods with dispersion span 0.07 eV, or 5% of r²SCAN+rVV10's value.", "zero_point_term_to_add_eV": {"r²SCAN+rVV10": -0.21}}, {"quantity": "adsorption energy", "definition": "The energy of the adsorbed complex less that of the reactants apart. It's negative where the gas binds. In that state B112–N115 formed already, though none of the step's bonds has parted. Only places near the reacting sites were searched.", "eV": {"r²SCAN+rVV10": -1.77, "CCSD(T) on a cluster": -1.74, "HSE06-D3(BJ)": -1.75, "rev-vdW-DF2": -1.67, "RPBE": -1.04, "ωB97M-V on a cluster": -1.74}, "agreement": "The slab's 3 methods with dispersion agree on the sign, and span 0.10 eV, or 6% of r²SCAN+rVV10's value. RPBE, without dispersion, has the same sign as r²SCAN+rVV10.", "zero_point_term_to_add_eV": {"r²SCAN+rVV10": 0.14}}, {"quantity": "reaction energy", "definition": "The energy of the products apart less that of the reactants apart. It's negative where the step releases energy. The surface after was relaxed from this path's end, and may not be in its lowest form.", "eV": {"r²SCAN+rVV10": -0.34, "CCSD(T) on a cluster": -0.4, "HSE06-D3(BJ)": -0.38, "rev-vdW-DF2": -0.32, "RPBE": -0.31, "ωB97M-V on a cluster": -0.4}, "agreement": "The slab's 3 methods with dispersion agree on the sign, and span 0.06 eV, or 18% of r²SCAN+rVV10's value. RPBE, without dispersion, has the same sign as r²SCAN+rVV10.", "zero_point_term_to_add_eV": {"r²SCAN+rVV10": -0.07}}, {"quantity": "reaction energy to the lowest product found", "definition": "The same equation's energy, to the lowest product of a separate search over sites and conformers, which a learned potential proposed and DFT relaxed. No path to that product was calculated. This case's series take this value. Its route or site, before it relaxed: at the grafted B, with the molecule's proton passed on by an OH bonded to one Si. In it O104 is bonded to H117 and Si81; B112 is bonded to O98, N115 and Cl114; N115 is bonded to H118, B112 and N116; H117 is bonded to O104.", "eV": {"r²SCAN+rVV10": -0.75, "HSE06-D3(BJ)": -0.74, "rev-vdW-DF2": -0.76, "RPBE": -0.58}, "agreement": "The slab's 3 methods with dispersion agree on the sign, and span 0.02 eV, or 3% of r²SCAN+rVV10's value. RPBE, without dispersion, has the same sign as r²SCAN+rVV10."}], "notes": ["Where two minima follow each other on the path, the saddle between them wasn't located. They can differ in conformation or in bonding.", "No rate is given, since the barrier or the vibrations that were calculated don't support one.", "HSE06-D3(BJ)'s exact exchange is on VASP's coarser grid (PRECFOCK = Fast). "], "states": {"about": "All of these are r²SCAN+rVV10's, unless a key names another method. An atom's number is its place in the cell, and a bonded neighbour is any atom within about 1.3 times the sum of the covalent radii, which at a saddle can be a mere contact. Energies count from the surface before the step, with any arriving gas far away. An imaginary wavenumber is from DFT's curvature along a direction that the optimiser's model gave, so its size is roughly a lower limit. Stiff vibrations are the harmonic ones above 1300 cm⁻¹, of the atoms around the reacting bonds alone. A slab's gap and edges are those of the whole thin slab at its k-points, surface states and underside included, so they aren't the material's own. Where a molecule has no bound empty level, its LUMO is a state of its box. The dipole is the whole cell's, and is positive where its positive end is on top. Bader's charges are from VASP's smooth valence density, in basins that critic2 found, and in tests lay up to 0.23 e from those of our DFT code (about 6% of Si's, and 10% of H's). ", "in_order": [{"state": "the surface before the step", "is": "a minimum", "lengths_Å": {"B112–Cl113": 1.77}, "stiff_vibrations_per_cm": [1374], "bonded_neighbours_Å": {"B112": "O98 1.33, Cl114 1.75, Cl113 1.77", "Cl113": "B112 1.77"}, "bader_charges_e": {"B112": 2.2, "Cl113": -0.69}, "gap_eV": {"r²SCAN+rVV10": 6.6, "HSE06-D3(BJ)": 7.48}, "band_edges_from_the_vacuum_eV": {"r²SCAN+rVV10": {"highest_filled": -8.25, "lowest_empty": -1.65}, "HSE06-D3(BJ)": {"highest_filled": -8.95, "lowest_empty": -1.47}}, "dipole_e_Å": -0.2}, {"state": "the arriving gas", "is": "a molecule of N₂H₄", "lengths_Å": {"N115–H117": 1.02}, "stiff_vibrations_per_cm": [1328, 1666, 1680, 3418, 3430, 3524, 3530], "bonded_neighbours_Å": {"N115": "H118 1.01, H117 1.02, N116 1.43", "H117": "N115 1.02"}, "bader_charges_e": {"N115": -0.81, "H117": 0.4}, "homo_lumo_gap_eV": {"r²SCAN+rVV10": 5.76, "HSE06-D3(BJ)": 6.31}}, {"state": "the adsorbed complex", "is": "a minimum off the path, the lowest that was found with the gas whole, which may lie at another site", "energy_eV": -1.77, "lengths_Å": {"N115–H117": 1.03, "N115–B112": 1.59, "H118–O104": 1.9}, "stiff_vibrations_per_cm": [1415, 1503, 1646, 1685, 3216, 3273, 3408, 3482], "bonded_neighbours_Å": {"O104": "H108 0.97, Si81 1.63", "B112": "O98 1.39, N115 1.59, Cl114 1.84, Cl113 1.93", "N115": "H117 1.03, H118 1.03, N116 1.45, B112 1.59", "H117": "N115 1.03", "H118": "N115 1.03"}, "bader_charges_e": {"O104": -1.49, "B112": 2.2, "N115": -1.09, "H117": 0.52, "H118": 0.52, "sum over the atoms from the gas": 0.06}, "gap_eV": {"r²SCAN+rVV10": 5.67, "HSE06-D3(BJ)": 6.65}, "dipole_e_Å": -0.02}, {"state": "the path's start", "is": "a minimum", "energy_eV": -1.54, "lengths_Å": {"H117–Cl113": 2.91, "B112–N115": 1.62, "N115–H117": 1.02, "B112–Cl113": 1.91}}, {"state": "the saddle", "is": "a saddle", "energy_eV": -0.88, "lengths_Å": {"H117–Cl113": 2.03, "B112–N115": 1.55, "N115–H117": 1.06, "B112–Cl113": 2.88}, "angles_deg": {"N115–H117–Cl113": 135, "B112–Cl113–H117": 44, "H117–N115–B112": 100, "Cl113–B112–N115": 74}, "bonded_neighbours_Å": {"B112": "O98 1.31, N115 1.55, Cl114 1.74", "Cl113": "none", "N115": "H118 1.02, H117 1.06, N116 1.45, B112 1.55", "H117": "N115 1.06"}, "bader_charges_e": {"B112": 2.23, "Cl113": -0.73, "N115": -1.15, "H117": 0.56}, "gap_eV": {"r²SCAN+rVV10": 5.33, "HSE06-D3(BJ)": 6.13}, "dipole_e_Å": 0.04}, {"state": "intermediate 1", "is": "a minimum", "energy_eV": -0.94, "lengths_Å": {"H117–Cl113": 1.73, "B112–N115": 1.51, "N115–H117": 1.15, "B112–Cl113": 3.44}}, {"state": "the path's end", "is": "no minimum, but the point to which the atoms were dragged", "energy_eV": -0.88, "lengths_Å": {"H117–Cl113": 1.45, "B112–N115": 1.46, "N115–H117": 1.47, "B112–Cl113": 3.44}}, {"state": "the surface after the step", "is": "a minimum", "lengths_Å": {"B112–N115": 1.39}, "stiff_vibrations_per_cm": [1347, 1411, 1499, 1692, 3409, 3488, 3605], "bonded_neighbours_Å": {"B112": "O98 1.36, N115 1.39, Cl114 1.79", "N115": "H118 1.01, B112 1.39, N116 1.42"}, "bader_charges_e": {"B112": 2.23, "N115": -1.25}, "gap_eV": {"r²SCAN+rVV10": 5.01, "HSE06-D3(BJ)": 5.93}, "band_edges_from_the_vacuum_eV": {"r²SCAN+rVV10": {"highest_filled": -6.49, "lowest_empty": -1.48}, "HSE06-D3(BJ)": {"highest_filled": -7.28, "lowest_empty": -1.34}}, "dipole_e_Å": 0.0}, {"state": "the leaving gas", "is": "a molecule of HCl", "lengths_Å": {"H117–Cl113": 1.28}, "stiff_vibrations_per_cm": [2973], "bonded_neighbours_Å": {"Cl113": "H117 1.28", "H117": "Cl113 1.28"}, "bader_charges_e": {"Cl113": -0.3, "H117": 0.3}, "homo_lumo_gap_eV": {"r²SCAN+rVV10": 7.8, "HSE06-D3(BJ)": 8.3}}]}, "structures": {"about": "Positions in Å of the reacting groups and the atoms that hold them, with the vacuum along +z. The slab is periodic in its plane, so two bonded atoms may be printed a cell apart. The minima and saddles are r²SCAN+rVV10's.", "the path's start": "O98 1.27 11.25 13.77; B112 1.41 10.97 15.11; Cl113 2.27 12.43 16.00; Cl114 2.22 9.38 15.57; N115 -0.05 10.90 15.79; N116 -0.94 12.04 15.62; H117 0.04 10.74 16.80; H118 -0.54 10.08 15.43; H119 -1.08 12.12 14.61; H120 -0.38 12.85 15.88", "the saddle": "O98 1.08 11.09 13.85; B112 1.34 10.76 15.09; Cl113 2.89 13.06 15.91; Cl114 2.33 9.44 15.67; N115 0.50 11.47 16.19; N116 -0.58 12.34 15.78; H117 1.25 12.09 16.61; H118 0.16 10.83 16.90; H119 -1.09 11.87 15.04; H120 -0.11 13.13 15.33", "the surface after the step": "O98 1.32 11.12 13.83; B112 1.38 10.71 15.12; Cl114 2.47 9.39 15.64; N115 0.59 11.33 16.09; N116 -0.36 12.35 15.81; H118 0.65 11.11 17.07; H119 -1.15 11.93 15.34; H120 0.07 12.99 15.15"}, "run_times": ["search for the lowest product with the learned potential PET-MAD and D3(BJ), 2 runs (116 to 120 atoms): 433 to 530 s each on 16 vCPUs (AMD EPYC, Intel Xeon).", "first guesses at the step's saddles with the learned potential PET-MAD and D3(BJ), 2 runs (116 to 120 atoms): 339 to 432 s each on 16 vCPUs (AMD EPYC).", "relaxations with a learned potential, and not DFT, 3 runs (114 to 120 atoms): 43 to 64 s each on one shared H100.", "checks of the proposed structures with the learned potential PET-MAD and D3(BJ), 3 runs (116 to 120 atoms): 53 to 337 s each on 8 vCPUs (AMD EPYC).", "search for the step's paths with the learned potential PET-MAD and D3(BJ) (120 atoms): 5,408 s on 16 vCPUs (AMD EPYC).", "searches for saddles and their ends with a learned potential, and not DFT, 3 runs (120 atoms): 34 to 356 s each on one shared H100.", "single points of a molecule or a capped cluster in HSE06-D3(BJ), ωB97M-V, r²SCAN+rVV10, in a triple-zeta basis, in PySCF, 6 runs (2 to 11 atoms): 10 to 75 s each on 8 vCPUs (AMD EPYC, Intel Xeon).", "CCSD(T) of a molecule or a capped cluster in a triple-zeta basis, with MP2 in a quadruple-zeta one, in PySCF, 6 runs (2 to 11 atoms): 9 to 104 s each on 8 vCPUs (AMD EPYC, Intel Xeon)."]}